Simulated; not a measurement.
{"property": "binding energies and charge levels of a defect pair", "host": "zinc-blende AlAs", "formula": "AlAs", "space_group": "F-43m", "defect": "O on a site of As next to an interstitial H", "symbol": "O_As–H_i", "method": "The defects' values and the gaps are calculated by DFT, and not measured. The main ones are the hybrid HSE06's, with r²SCAN's beside them where those were obtained. The program is the DFT code, a plane-wave PAW code, at 420 eV, with one mean-value k-point in each supercell. In every functional the cell is held at r²SCAN's lattice, and the host's sites and the distances between them are r²SCAN's. At each charge r²SCAN relaxed many starts in the small cell (sites, bonds made or broken, spins and random moves), and the best of those in the main cell. HSE06 then relaxed the best few at the charges that might be stable, with further starts where a carrier might settle on one atom. In the main cell the lowest states' energies add r²SCAN's change from that k-point to a 2×2×2 mesh. Charged cells have Kumagai and Oba's correction (Phys. Rev. B 89, 195205), by our own code, with the static permittivity. Band edges are the perfect crystal's in the same functional, a hybrid's from a coarse mesh plus r²SCAN's change to a fine one, and they aren't shifted to the measured gap. As a check of the size, r²SCAN's lowest structures were relaxed again in the large cell. There is no spin–orbit coupling, dispersion term or vibrational energy. Each run's spin is collinear and fixed. Open shells with no net spin were tried only on dangling bonds in a covalent crystal, or where some moments had turned over by themselves. Holes on separate anions were mostly tried only with parallel spins, so their net spin is undecided.", "known_error": "Against 60 measured levels of pairs, most of them in Si and none a deep one in an oxide, this method's HSE06 missed by 0.09 eV on average and by at most 0.42, so close levels or spins may be in the wrong order, and 14 of the 60 came out metastable or at or beyond a band's edge. Against 18 measured binding energies HSE06 missed by 0.21 eV on average and by at most 0.74, nearly always binding too strongly. Other functionals' values weren't checked against measurements. Levels in wide-gap oxides and nitrides are probably less sure, since they move with the share of exact exchange. The large cell moved about 95% of r²SCAN's levels and bindings by 0.09 eV or less, though it tends to move a layered host's further. Searching 61 defects again, with three times the random moves, found a lower state in HSE06 for 5 of them, by 0.2 to 0.5 eV, and at 7 of 183 stable charges.", "definitions": "The two parts are nearest neighbours of their kinds of site, and an interstitial lies beside its partner or on an atom beside it. A binding energy is the separate parts' energy less the pair's, so it's positive where they attract. At a fixed charge the parts share it in the cheapest way that their counted states allow, which may leave a hole (h⁺) or an electron (e⁻) to the crystal. At a given Fermi level each has its own stable charge, and electrons come and go at that level. A neutral defect is the lowest of its neutral state and its charged ones with their carriers given to the crystal, at the band's edge or self-trapped. Each charge has the lowest sites, shape and spin that were found for it, so a level may join states on unlike sites. Levels are thermodynamic. Stable charges, structures and unlabelled values are HSE06's. A level at or just beyond an edge is of a localised state, and may lie inside the real gap, above all where HSE06's is too narrow. Another functional's values are for the same charges, from its own valence band, and may lie outside its own gap. They're left out where no such state was obtained in it, or its lowest isn't counted. A state isn't counted if a carrier has over 30% of its weight spread on the far half of the atoms, so shallow, hydrogen-like levels are missing, and such a donor or acceptor shows as charged across the gap. Nor is one in which the host breaks down at an extreme charge, by joining its anions with more holes than the parts bring or by further atoms leaving their sites, though most that have a milder charge's shape do count, as do most pairs with v_O at +2. Such states weren't searched in full. A state's energy is its cell's less the perfect cell's, with its electrons exchanged at the valence band's top and no reservoir for its atoms. Its nearest atoms are in Å from its middle. An atom's moment is the spin in its share of the cell, which can be a neighbour's dangling bond's. A small v is a vacancy.", "notes_with_values_in_HSE06_unless_they_name_another_method": ["Some of these results are doubtful; see the notes after them."], "band_gap_eV": {"HSE06": 2.09, "r2SCAN": 1.82}, "binding_energies": {"at_fixed_charge": [{"reaction": "O_As(+1) + H_i(+1) → O_As–H_i(+2)", "binding_eV": {"HSE06": 0.19, "r2SCAN": 0.06, "r2SCAN_in_the_large_cell": 0.05}}, {"reaction": "O_As(+1) + H_i(-1) → O_As–H_i(0)", "binding_eV": {"HSE06": 1.84, "r2SCAN": 1.9, "r2SCAN_in_the_large_cell": 1.91}}], "by_fermi_level_in_HSE06": [{"fermi_level": "the valence band's top", "reaction": "O_As(+1) + H_i(+1) → O_As–H_i(+2)", "binding_eV": {"HSE06": 0.19}}, {"fermi_level": "mid-gap", "reaction": "O_As(+1) + H_i(-1) → O_As–H_i(0)", "binding_eV": {"HSE06": 1.84}}, {"fermi_level": "the conduction band's bottom", "reaction": "O_As(-1) + H_i(-1) → O_As–H_i(0) + 2 e⁻", "binding_eV": {"HSE06": 0.52}}], "between_neutral_defects_in_HSE06": {"binding_eV": {"HSE06": 2.79}, "with_their_carriers_in_the_crystal": []}}, "stable_charges_in_HSE06": [2, 0], "charge_transition_levels": [{"transition": "(+2/0)", "above_valence_band_eV": {"HSE06": 0.21, "r2SCAN": -0.1, "r2SCAN_in_the_large_cell": -0.11}, "below_conduction_band_in_HSE06_eV": 1.88}], "levels_of_metastable_charges_between": [{"transition": "(+2/+1)", "above_valence_band_eV": {"HSE06": 0.86, "r2SCAN": 0.54}, "below_conduction_band_in_HSE06_eV": 1.23}], "levels_at_or_just_beyond_an_edge_in_HSE06": [{"transition": "(0/-2)", "above_valence_band_eV": {"HSE06": 2.13, "r2SCAN": 1.92, "r2SCAN_in_the_large_cell": 1.92}, "below_conduction_band_in_HSE06_eV": -0.04}], "parts_alone": {"O_As": {"stable_charges_in_HSE06": [1, 0, -1], "charge_transition_levels": [{"transition": "(+1/0)", "above_valence_band_eV": {"HSE06": 1.42, "r2SCAN": 1.16, "r2SCAN_in_the_large_cell": 1.15}, "below_conduction_band_in_HSE06_eV": 0.67}, {"transition": "(0/-1)", "above_valence_band_eV": {"HSE06": 1.43, "r2SCAN": 1.27, "r2SCAN_in_the_large_cell": 1.27}, "below_conduction_band_in_HSE06_eV": 0.66}]}, "H_i": {"stable_charges_in_HSE06": [1, -1], "charge_transition_levels": [{"transition": "(+1/-1)", "above_valence_band_eV": {"HSE06": 1.04, "r2SCAN": 0.81, "r2SCAN_in_the_large_cell": 0.82}, "below_conduction_band_in_HSE06_eV": 1.05}], "levels_of_metastable_charges_between": [{"transition": "(+1/0)", "above_valence_band_eV": {"HSE06": 1.6, "r2SCAN": 1.32, "r2SCAN_in_the_large_cell": 1.32}, "below_conduction_band_in_HSE06_eV": 0.49}, {"transition": "(0/-1)", "above_valence_band_eV": {"HSE06": 0.47, "r2SCAN": 0.31, "r2SCAN_in_the_large_cell": 0.31}, "below_conduction_band_in_HSE06_eV": 1.62}]}}, "states": [{"method": "HSE06, with r²SCAN's change to the finer mesh in its energy", "charge": 2, "stable_for_fermi_levels_eV": [0.0, 0.21], "net_spin_μB": 0, "structure": "One H lies between the sites, with 1 O at 0.97 Å and 2 Al at 2.33 Å. One O lies 0.90 Å from a 4-fold site of As, with 1 H at 0.97 Å and 2 Al at 1.93 to 1.94 Å. Those two atoms are 0.97 Å apart.", "energy_eV": {"HSE06": 4274.542}, "of_which_Kumagai_Oba_correction_eV": 0.367, "nearest_atoms": ["H -0.13 -0.33 -0.33", "O 0.13 0.33 0.33", "Al 0.80 -0.80 1.75", "Al 0.80 1.75 -0.80", "Al -2.60 -1.32 -1.32", "As -0.71 -2.36 -2.36", "As 2.13 0.45 -2.37", "As 2.13 -2.37 0.45"], "next_state_found": {"method": "HSE06", "higher_by_eV": {"HSE06": 0.3}, "net_spin_μB": 0, "structure": "One O lies 0.64 Å from a 4-fold site of As, with 3 Al at 1.84 to 1.96 Å. One H lies between the sites, with 1 As at 1.55 Å. Those two atoms are 3.10 Å apart. Of the host's other atoms, these have drawn apart: Al–As from 2.46 to 3.48 Å."}}, {"method": "HSE06, with r²SCAN's change to the finer mesh in its energy", "charge": 1, "stable_for_fermi_levels_eV": null, "net_spin_μB": 1, "structure": "One H lies between the sites, with 1 O at 1.00 Å and 3 Al at 2.34 to 2.39 Å. One O lies 0.87 Å from a 4-fold site of As, with 1 H at 1.00 Å and 2 Al at 1.90 Å. Those two atoms are 1.00 Å apart. Its largest moments, in μB, are 0.30 on H and 0.30 on Al.", "energy_eV": {"HSE06": 4275.402}, "of_which_Kumagai_Oba_correction_eV": 0.075}, {"method": "HSE06, with r²SCAN's change to the finer mesh in its energy", "charge": 0, "stable_for_fermi_levels_eV": [0.21, 2.09], "net_spin_μB": 0, "structure": "One O lies 0.81 Å from a 4-fold site of As, with 3 Al at 1.87 to 1.96 Å and 1 H at 2.30 Å. One H lies between the sites, with 2 Al at 1.68 to 1.87 Å. Those two atoms are 2.30 Å apart.", "energy_eV": {"HSE06": 4274.961}, "of_which_Kumagai_Oba_correction_eV": 0, "nearest_atoms": ["O -1.07 -0.30 0.30", "H 1.07 0.30 -0.30", "Al 1.30 1.48 -1.48", "Al -1.86 1.11 1.22", "Al -1.86 -1.22 -1.11", "Al 0.64 -0.98 0.98", "As 2.51 0.06 -3.01", "As 2.51 3.01 -0.06", "As 2.26 -2.64 -0.07", "As 2.26 0.07 2.64", "As -0.43 -2.65 2.65", "As -3.34 0.01 2.80", "As -3.34 -2.80 -0.01", "Al 3.82 -1.36 -1.50", "Al 3.82 1.50 1.37"], "next_state_found": {"method": "HSE06, with r²SCAN's change to the finer mesh in its energy", "higher_by_eV": {"HSE06": 0.17}, "net_spin_μB": 0, "structure": "One H lies between the sites, with 2 Al at 1.79 Å. One O lies 0.93 Å from a 4-fold site of As, with 2 Al at 1.74 to 1.75 Å. Those two atoms are 2.39 Å apart."}}, {"method": "HSE06, with r²SCAN's change to the finer mesh in its energy", "charge": -1, "stable_for_fermi_levels_eV": null, "net_spin_μB": 1, "structure": "One O lies 0.81 Å from a 4-fold site of As, with 3 Al at 1.84 to 1.92 Å. One H lies between the sites, with 2 Al at 1.74 Å. Those two atoms are 2.46 Å apart. Its largest moments, in μB, are 0.25 on Al and 0.16 on Al.", "energy_eV": {"HSE06": 4277.351}, "of_which_Kumagai_Oba_correction_eV": 0.148}, {"method": "HSE06, with r²SCAN's change to the finer mesh in its energy", "charge": -2, "stable_for_fermi_levels_eV": null, "net_spin_μB": 0, "structure": "One Al lies between the sites, with 1 H at 1.72 Å, 1 O at 1.98 Å, 3 As at 2.67 to 2.82 Å and 3 Al at 2.73 to 3.35 Å. One O lies 0.94 Å from a 4-fold site of As, with 3 Al at 1.76 to 1.98 Å. One H lies between the sites, with 2 Al at 1.71 to 1.72 Å. A 4-fold site of Al is empty, 1.04 Å from the Al, 2.81 Å from the O and 2.21 Å from the H.", "energy_eV": {"HSE06": 4279.22}, "of_which_Kumagai_Oba_correction_eV": 0.526}], "search": {"charges_tried": [-4, -3, -2, -1, 0, 1, 2, 3, 4], "r2SCAN_relaxations_in_the_small_cell": 586, "r2SCAN_relaxations_in_the_main_cell": 55, "HSE06_relaxations": 16}, "host_crystal": {"lattice": "relaxed in r²SCAN", "primitive_cell_Å": ["2.8390 -2.8390 0.0000", "-2.8390 0.0000 -2.8389", "2.8390 2.8390 0.0000"], "atoms_Å": ["Al 0.0000 0.0000 0.0000", "As 1.4195 -1.4195 -1.4195"], "static_permittivity_in_r2SCAN_xx_yy_zz": [10.2, 10.2, 10.2], "supercells": {"small": {"atoms": 64, "nearest_image_Å": 11.4}, "main": {"atoms": 216, "nearest_image_Å": 17.0, "matrix": [[-3, -6, -3], [-3, 0, 3], [-3, 0, -3]], "k_point": [0.23, -0.23, -0.25]}, "large": {"atoms": 512, "nearest_image_Å": 22.7}}}, "notes_on_the_results": {"notes_with_values_in_HSE06_unless_they_name_another_method": ["O_As–H_i(-2) has more of the host's atoms off their sites than at +2, so its further carriers may be held by the rearranged host as much as by the defect."]}, "run_times": ["search of many r²SCAN relaxations, four at a time, in the small cell, 13 runs (64 to 65 atoms): 961 to 2,243 s each on 16 vCPUs (AMD EPYC).", "r²SCAN relaxation, in the main cell, 56 runs: 5 to 13 s each on one H100.", "HSE06 band edges, in the primitive cell (2 atoms): 7 s on 32 vCPUs (AMD EPYC).", "r²SCAN band edges, in the primitive cell, 2 runs (2 atoms): 5 to 24 s each on 32 vCPUs (AMD EPYC).", "HSE06 relaxation, in the main cell, 17 runs: 11 to 45 s each on one H100.", "r²SCAN single point, in the main cell on 2×2×2 k-points, 28 runs: 8 to 16 s each on one H100.", "r²SCAN single point, in the main cell, 10 runs: 4 to 7 s each on one H100.", "r²SCAN relaxation, in the large cell, 4 runs: 11 to 21 s each on one H100."]}